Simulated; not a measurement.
{"formula": "Rb3Mo2Br9", "space_group": "P6_3/mmc", "property": "relaxed structure and formation energy", "method": {"name": "r²SCAN+U+rVV10 (U = 2.7 eV on Mo)", "program": "dft", "known_error": "On oxides and halides with a U in our tests, it missed measured formation enthalpies by 0.03 eV per atom and volumes by 2% on average. Its competing phases and elements may have used any of our builds. Put on one zero, their energies agreed within 0.13 meV per atom in nine of ten, but about one magnetic run in fifty ended in another state."}, "notes": ["The hull is built from a list of measured and predicted phases of these elements, in the same method. Most of those were relaxed by a learned potential and then loosely by DFT, which in a few left the potential's cell as it was.", "The energies of the metals with a U, and of O₂, F₂ and Cl₂, each have a shift that is fitted to measured formation enthalpies.", "A label such as Rb1 counts that element's sites, in the structure's order.", "The formation energy is relative to bcc Rb, Mo's fitted energy and solid Br₂.", "Its gap is called direct or indirect in the zone of the magnetic cell, which is twice as large as the crystal's primitive cell and folds its bands.", "r²SCAN+U+rVV10 can choose the wrong magnetic order, or give one to a crystal that really has none."], "caution": "Some of these results are doubtful; see the notes after them.", "structure": {"cell": {"a": 7.42, "c": 18.756}, "sites": [["Rb", "2b", 0, 0, 0.25], ["Rb", "4f", "1/3", "2/3", 0.0668], ["Mo", "4f", "1/3", "2/3", 0.6622], ["Br", "6h", 0.5013, 1.0026, 0.25], ["Br", "12k", 0.1677, 0.3354, 0.5868]], "relaxed_in": "r²SCAN+U+rVV10 (U = 2.7 eV on Mo)", "before_relaxation": {"source": "a measured one from the Crystallography Open Database", "space_group": "P6_3/mmc", "cell": {"a": 7.522, "c": 17.93}, "sites": [["Rb", "2b", 0, 0, 0.25], ["Rb", "4f", "1/3", "2/3", 0.0733], ["Mo", "4f", "1/3", "2/3", 0.6738], ["Br", "6h", 0.4956, 0.9912, 0.25], ["Br", "12k", 0.1724, 0.3448, 0.5927]]}}, "values": {"formation_energy_eV_per_atom": -1.406, "energy_above_hull_meV_per_atom": 0, "band_gap_eV": 3.01, "gap_is_direct": true, "least_direct_gap_eV": 3.01, "density_g_per_cm3": 4.34, "volume_Å3_per_atom": 31.94, "magnetic_order": "antiferromagnetic", "kind_of_order_is_decided_in_this_method": true, "net_moment_μB_per_formula_unit": 0.0, "dimensions_of_bonding": 3, "is_polar": false, "nearest_neighbours_Å": {"Mo–Br": 2.56, "Rb–Br": 3.58}, "neighbours": {"Rb1": "12 Br (6 at 3.71 and 6 at 3.74 Å) [RbBr₁₂ anticuboctahedron]", "Rb2": "12 Br (3 at 3.58, 6 at 3.73 and 3 at 4.06 Å) [RbBr₁₂ cuboctahedron]", "Mo": "6 Br (3 at 2.56 and 3 at 2.69 Å) and 1 Mo at 3.29 Å [MoBr₆ octahedron]", "Br1": "2 Mo at 2.69 Å (76° apart) and 4 Rb (2 at 3.71 and 2 at 4.06 Å)", "Br2": "1 Mo at 2.56 Å and 4 Rb (1 at 3.58, 2 at 3.73 and 1 at 3.74 Å)"}, "lowest_mixture_of_other_formulas": [{"formula": "MoBr3", "space_group": "R-3", "share_of_atoms": 0.571, "formation_energy_eV_per_atom": -0.895, "structure_is_by_analogy": true}, {"formula": "RbBr", "space_group": "Pm-3m", "share_of_atoms": 0.429, "formation_energy_eV_per_atom": -1.985, "structure_is_from": "the Materials Project"}], "energy_above_that_mixture_meV_per_atom": -44}, "measured": ["Measured at an unlisted temperature: a = 7.522 Å and c = 17.930 Å (Stranger et al., Journal of Solid State Chemistry 69, 162, 1987; COD 1530830). The relaxed volume is 1.8% larger. In the measured cell, the relaxed fractional coordinates put every atom within 0.21 Å of its measured place. One Mo atom's nearest Mo in the measured crystal lies at 2.73 Å, and in the relaxed one those two lie 3.29 Å apart. One Rb atom's nearest Mo in the measured crystal lies at 4.43 Å, and in the relaxed one those two lie 4.30 Å apart. Either the calculation or the measurement may be at fault, since published coordinates are often much less sure than the cell.", "Measured: volume 31.38 Å³/atom (diffraction)."], "notes_on_the_results": {"notes": ["DFT reaches this structure both by itself and after a learned potential has taken the relaxation's first steps. No distortion of lower symmetry was looked for, except any that an order of spins or orbitals brings, so the crystal may be unstable against one.", "Through its 6 Br, Mo shares a face with 1 Mo. That count leaves out Rb.", "The RbBr in the mixture lies 3 meV per atom below its usual form, which is in space group Fm-3m (COD 9009737).", "Another structure of this formula, one built by analogy with a form of K₃Mo₂Br₉, in space group P6_3/m, lies 1 meV per atom above the crystal, which counts as a tie, and has nearly the same volume.", "Occupations of the d shells' natural orbitals, out of 1 for each spin, with U = 2.7 eV on Mo: Mo, majority 0.99 × 2, 0.98, 0.40 × 2 and minority 0.31 × 2, 0.11, 0.10 × 2.", "A U works against bonds between atoms of Mo or W, and favours moments in their place. In our tests the U stretched the Mo–Mo pairs of four halides 0.6 to 0.7 Å beyond their measured lengths, which r²SCAN alone missed by 0.2 to 0.3. It stretched two other crystals' by 0.2, and left several as they were. In this crystal, atoms of Mo or W have moments, and their polyhedra share edges or faces. Not all such neighbours really bond. But if these do, their moments, their couplings and the gap may be false, and a form with shorter bonds may be more stable.", "The gap in r²SCAN+U+rVV10 may be too narrow, but a U on Mo or W can also open a gap in a crystal that is really a metal."]}, "run_times": {"relaxation_and_ground_state": ["r²SCAN+U+rVV10 single point, 26 runs (spin-polarised): from 11 s (28 atoms, 18 k-points, light settings) to 3.6 min (56 atoms, 36 k-points, light settings) on 16 vCPUs (AMD EPYC), summing to 19 min.", "r²SCAN+U+rVV10 search for the lowest filling of the orbitals, 2 runs (28 atoms, 4 k-points, spin-polarised, light settings): 5.3 to 9.9 min each on 4 vCPUs (AMD EPYC).", "r²SCAN+U+rVV10 relaxation, 4 runs (spin-polarised): from 33 s (28 atoms, 18 k-points, 6 steps) to 61 s (56 atoms, 6 k-points, 6 steps) on 16 vCPUs (AMD EPYC), summing to 2.7 min.", "r²SCAN+U+rVV10 single point (28 atoms, 18 k-points, light settings): 33 s on 4 vCPUs (AMD EPYC).", "r²SCAN+U+rVV10 single point with band energies, 2 runs (56 atoms, 30 k-points, spin-polarised): 1.9 min (bands at 29 k-points) and 2.5 min (bands at 30 k-points) on 16 vCPUs (AMD EPYC).", "Together these used 8.0 vCPU-hours."]}}